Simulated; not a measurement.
{"formula": "KYbBi", "space_group": "P4/nmm", "property": "band gap", "method": {"name": "HSE06, without phonons or spin–orbit coupling, but for the values that name the coupling", "program": "dft", "known_error": "In our tests on two compounds of divalent ytterbium, HSE06's gap without spin–orbit coupling was 0.3 and 0.85 eV narrower than the measured one."}, "notes": ["HSE06's band edges were sought on its k-mesh, at points where the ground state's bands lie at or near their edges, and where its own levels pointed to a narrower gap. So a place that symmetry doesn't fix is usually taken from those bands, and is only rough.", "The change that spin–orbit coupling makes to the gap is from HSE06 made self-consistent with it.", "HSE06 puts ytterbium's filled 4f levels too high, so a gap that starts from them is too narrow, and far too narrow with the coupling.", "Coordinates of k are in the reciprocal axes of the conventional cell.", "The remaining notes are on the crystal's structure and ground state.", "r²SCAN binds trivalent Yb too weakly, by about 0.6 eV for each Yb atom beyond its usual error, and divalent YbCl₂ by 0.4, in our tests against measurement.", "r²SCAN puts ytterbium's filled 4f states too high, so the real gap may be much wider than r²SCAN's."], "values": {"band_gap_eV": 1.24, "gap_type": "indirect", "valence_top_at": "near k = (0.25, 0.25, 0.5)", "conduction_bottom_at": "Γ", "least_direct_gap_eV": 1.35, "least_direct_gap_at": "Γ", "band_gap_with_spin_orbit_eV": 0.86, "gap_type_with_spin_orbit": "direct, or nearly so", "least_direct_gap_with_spin_orbit_eV": 0.86}, "structure": {"origin_choice": 2, "cell": {"a": 5.265, "c": 8.47}, "sites": [["K", "2c", 0.25, 0.25, 0.3648], ["Yb", "2a", 0.75, 0.25, 0], ["Bi", "2c", 0.25, 0.25, 0.788]], "relaxed_in": "r²SCAN+rVV10", "starting_structure": "a calculated one from the Open Quantum Materials Database"}, "ground_state": {"method": "r²SCAN+rVV10", "program": "dft", "energy_above_hull_meV_per_atom": 3, "band_gap_eV": 0.17, "band_gap_with_spin_orbit_eV": 0.0, "magnetic_order": "none"}, "notes_on_the_results": {"notes": ["The remaining notes are on the crystal's structure and ground state.", "Spin–orbit coupling takes the ground state's density of states at the Fermi level from 0.00 to 11.52 per eV per atom."]}, "run_times": {"this_property": ["HSE06 single point with band energies, 2 runs (6 atoms): 65 s (64 k-points, bands at 1 k-point) and 2.5 min (75 k-points, bands at 7 k-points) on 16 vCPUs (Intel Xeon).", "HSE06+SOC single point with band energies, 2 runs (6 atoms, 75 k-points): 3.5 min (bands at 1 k-point) and 5.3 min (bands at 5 k-points) on 32 vCPUs (Intel Xeon).", "Together these used 5.6 vCPU-hours."]}}